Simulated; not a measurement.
{"formula": "Sc3Pt5", "space_group": "Cmmm", "property": "orbital make-up of the electronic states", "method": {"name": "r²SCAN, with Löwdin's projections of the states", "program": "our DFT code", "known_error": "In our tests on 61 crystals, our DFT code and VASP agreed within 0.05 eV on a centre and 1 point on a share nine times in ten, but another choice of orbitals often changes a share by 10 to 60% of itself, and typically moves a centre by 0.1 eV, or by 0.3 for an early metal's d and 0.7 for a metal's p."}, "notes": ["Our DFT code projects the states on free atoms' orbitals, made orthogonal by Löwdin's method, and our own script averages over energy, so counts and shares are approximate.", "A shell's centre is the mean energy of the middle 80% of its filled states, over all its element's atoms, and its marks are the means around their 10% and 90% points. Its count includes its share of the bonds, so a formally empty shell has one too.", "Energies are from the Fermi level, and states are counted down to −12 eV, or −17 for Sc 3d. A shell may have gaps between its marks, so its centre is a mean and needn't be a level. Weight in a distant band can pull a mark far out, and the centre too.", "Densities of states are of both spins, and are converged to about 5%, except beside narrow peaks and in dips. Those at the Fermi level are averaged over about 0.1 eV, so beside a steep edge they take in its tail.", "The rest of the states lies in shells that aren't named, such as most elements' outer s, or in no orbital, as between the atoms. Most metals' empty p shells aren't projected on, so their neighbours' counts and shares take in part of that weight.", "The d shell of Sc is wide enough to take in part of the neighbours' states, so its weight in the filled states and at the Fermi level can be too high.", "These states are calculated without spin–orbit coupling, which would split Pt 5d."], "structure": {"cell": {"a": 7.526, "b": 8.286, "c": 4.286}, "sites": [["Sc", "2a", 0, 0, 0], ["Sc", "4j", 0, 0.2885, 0.5], ["Pt", "2b", 0.5, 0, 0], ["Pt", "4e", 0.25, 0.25, 0], ["Pt", "4h", 0.2157, 0, 0.5]], "relaxed_in": "r²SCAN", "starting_structure": "a calculated one from the Alexandria database"}, "values": {"filled_shells": {"Sc 3d": {"electrons_per_atom": 1.8, "centre_eV": -3.45, "lower_mark_eV": -5.8, "upper_mark_eV": -0.7}, "Pt 5d": {"electrons_per_atom": 9.0, "centre_eV": -3.84, "lower_mark_eV": -5.6, "upper_mark_eV": -2.0}}, "states_at_the_fermi_level_per_eV_per_atom": 0.45, "mean_states_per_eV_per_atom_in_ranges_from_the_fermi_level": {"−1.5 to 0 eV": 0.37, "−0.3 to 0 eV": 0.32, "0 to 0.3 eV": 0.56, "0 to 1.5 eV": 0.72}, "shares_at_the_fermi_level_percent": {"Sc 3d": 41, "Pt 5d": 30, "the rest": 29}, "states_at_the_fermi_level_per_eV_per_atom_of_its_element": {"Sc 3d": 0.49, "Pt 5d": 0.21}}, "ground_state": {"method": "r²SCAN", "program": "our DFT code", "energy_above_hull_meV_per_atom": 30, "magnetic_order": "none"}, "notes_on_the_results": {"notes": ["Within 1.5 eV of the Fermi level the density of states, per eV and atom and averaged over about 0.1 eV, is highest (1.19) at +1.45 eV. Within 1.5 eV of the Fermi level it is lowest (0.24) at −0.65 eV."]}, "run_times": {"this_property": ["Our DFT code, r²SCAN single point with density of states (8 atoms, 392 k-points, 2,160-point k-mesh for the density of states): 21 s on 16 vCPUs (AMD EPYC)."]}}